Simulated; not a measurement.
{"formula": "LiBiPd2O4", "space_group": "P4/nmm", "property": "electric field gradients and quadrupole couplings", "method": {"name": "r²SCAN", "program": "dft", "known_error": "In our tests on 74 crystals, 83 quadrupole couplings of various elements lay typically 10% from the measured ones, and within 25% four times in five, though small ones can be far off."}, "notes": ["The gradients are for atoms at rest. Vzz is the tensor's principal value of largest size. A coupling is the size of eQVzz/h, for the isotope's tabulated quadrupole moment Q (Stone, IAEA, INDC(NDS)-0833, 2021, and for Bi arXiv:2503.19488). The gradients are calculated with harder PAW data than usual, which can change the gradients at elements other than Bi by about a tenth.", "Spin–orbit coupling is left out, which can move the gradients at and beside Bi. In our tests it moved some heavy elements' by next to nothing, and Bi's in Bi₂Se₃ by over half."], "caution": "Some of these results are doubtful; see the notes after them.", "structure": {"origin_choice": 2, "cell": {"a": 6.906, "c": 4.364}, "sites": [["Li", "2a", 0.75, 0.25, 0], ["Bi", "2c", 0.25, 0.25, -0.0103], ["Pd", "4e", 0, 0, 0.5], ["O", "8i", 0.25, 0.5239, 0.2622]], "relaxed_in": "r²SCAN", "starting_structure": "a measured one from the Crystallography Open Database"}, "values": {"sites": {"Li": {"Vzz_1e21_V_per_m2": -0.05, "asymmetry": 0.0, "isotope": "7Li", "quadrupole_coupling_size_MHz": 0.048, "highest_NQR_line_MHz": 0.024}, "Bi": {"Vzz_1e21_V_per_m2": -44.2, "asymmetry": 0.0, "Vzz_axis": "along c", "isotope": "209Bi", "quadrupole_coupling_size_MHz": 451, "highest_NQR_line_MHz": 75.2}, "Pd": {"Vzz_1e21_V_per_m2": null}, "O": {"Vzz_1e21_V_per_m2": -7.05, "asymmetry": 0.67, "isotope": "17O", "quadrupole_coupling_size_MHz": 4.36, "highest_NQR_line_MHz": 1.22}}}, "ground_state": {"method": "r²SCAN", "program": "dft", "energy_above_hull_meV_per_atom": 0, "magnetic_order": "none"}, "notes_on_the_results": {"notes": ["In 10²¹ V/m², Vzz comes out as −4.06 (asymmetry 0.86) at Pd. That isn't given as a value, since it's what is left of large parts that cancel, on which our codes have disagreed.", "By Löwdin's projections, Bi's p orbital along the axis of Vzz holds 0.77 electrons, and the two across it 0.57 each on average. These counts move charge from anions to cations, so they compare only between sites with like neighbours, and to about 0.03 electron. In our tests such counts followed large changes of a gradient, but not always those of about 10%.", "Where the asymmetry is near 1, Vzz's sign and axis say little.", "The remaining notes are on the crystal's structure and ground state.", "In our tests on compounds of Rh, Ir, Pd, Pt or Au with oxygen or a halogen, so narrow a gap in r²SCAN was typically 45 to 65% narrower than HSE06's, which may itself be too wide."]}, "run_times": {"this_property": ["r²SCAN single point with electric field gradients (16 atoms, 180 k-points, 800 eV cutoff): 22 s on 4 vCPUs (AMD EPYC).", "r²SCAN single point (16 atoms, 180 k-points): 17 s on 4 vCPUs (AMD EPYC).", "Together these used 2.6 vCPU-minutes."]}}